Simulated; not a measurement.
{"material": "amorphous Bi₃₄Ti₇Te₅₉ oxide", "nominal_atomic_percent": {"Bi": 12.01, "O": 64.66, "Te": 20.85, "Ti": 2.47}, "how_its_cells_were_made": "The learned potential PET-MAD-S 1.6 cooled 6 melts of about 100 atoms (starting temperature 3500 to 4100 K) at 77 to 90 K/ps, with its pressure corrected to DFT's, to 45% of their starting temperature, and then to 300 K in a few ps. VASP, in r²SCAN+rVV10 without spin, then relaxed each glass's atoms and volume at 0 K. Springs kept the hot anions from pairing. So fast a quench leaves more disorder than a real glass has, and the composition may really crystallise or unmix.", "cell": "Number 6 of 6. One cell's values scatter about the glass's.", "atoms_in_the_cell": {"Bi": 12, "O": 66, "Te": 21, "Ti": 3}, "structure": {"method": "A learned potential's quench, last relaxed in r²SCAN+rVV10 by our DFT code.", "cubic_cell_side_angstrom": 11.806, "positions_angstrom": {"Bi": [[2.52, 8.04, 3.83], [6.14, 2.39, 1.31], [4.94, 0.25, 4.69], [0.35, 4.25, 11.76], [3.56, 1.64, 10.32], [1.19, 9.57, 6.74], [3.79, 10.69, 0.76], [10.07, 6.62, 9.19], [6.86, 11.5, 10.79], [7.93, 9.07, 6.23], [5.08, 3.39, 7.16], [0.09, 11.19, 3.1]], "O": [[2.88, 8.16, 7.47], [1.43, 5.63, 4.27], [4.56, 9.32, 10.41], [5.01, 4.01, 0.24], [5.68, 2.21, 5.26], [5.41, 1.17, 11.62], [2.2, 9.84, 4.84], [0.38, 4.67, 9.51], [8.84, 10.27, 4.53], [11.52, 11.05, 5.58], [4.27, 7.42, 5.16], [8.41, 7.93, 8.47], [10.92, 1.71, 10.75], [11.68, 1.42, 4.03], [1.54, 9.04, 9.69], [5.25, 0.17, 9.29], [2.54, 8.9, 0.39], [2.59, 2.38, 0.52], [3.18, 3.91, 8.52], [7.72, 3.28, 11.5], [7.32, 0.17, 1.45], [9.79, 10.97, 11.66], [10.05, 4.79, 11.28], [3.92, 1.65, 7.48], [9.35, 10.43, 7.21], [6.19, 2.95, 9.14], [1.46, 1.54, 8.98], [7.02, 4.24, 3.64], [4.41, 1.36, 2.44], [8.19, 1.07, 9.88], [10.73, 1.15, 7.55], [11.63, 11.01, 9.32], [5.83, 11.18, 6.58], [5.67, 8.2, 7.44], [2.48, 11.34, 7.23], [11.53, 7.19, 7.69], [9.14, 5.25, 7.7], [7.26, 0.62, 4.07], [11.29, 3.5, 2.06], [9.75, 11.76, 2.6], [0.0, 0.53, 1.2], [8.16, 3.1, 6.03], [9.17, 7.35, 5.8], [4.58, 6.84, 11.59], [1.43, 5.21, 6.92], [9.02, 2.51, 3.37], [6.75, 5.73, 6.02], [3.19, 3.8, 3.02], [8.45, 9.5, 1.86], [9.24, 7.16, 0.61], [7.8, 5.98, 10.43], [10.72, 8.71, 10.6], [2.57, 4.98, 11.0], [4.35, 8.64, 2.54], [11.07, 8.89, 1.48], [2.96, 1.22, 5.01], [0.69, 7.79, 5.33], [6.72, 9.93, 8.85], [7.83, 8.96, 11.03], [3.76, 4.49, 5.65], [2.78, 11.61, 11.01], [0.62, 6.3, 0.69], [5.56, 6.09, 2.09], [6.8, 7.33, 3.85], [6.4, 10.0, 3.3], [2.34, 11.51, 2.15]], "Te": [[6.92, 8.07, 9.62], [7.97, 2.93, 9.64], [4.28, 7.04, 6.98], [0.34, 9.97, 10.82], [2.54, 1.73, 2.26], [4.96, 10.51, 8.12], [9.93, 0.06, 6.15], [2.07, 5.32, 8.95], [2.19, 1.31, 6.78], [8.64, 5.5, 5.91], [10.07, 0.89, 0.59], [2.27, 3.98, 4.66], [8.02, 11.03, 2.96], [0.04, 6.21, 6.08], [3.83, 5.36, 0.72], [11.67, 7.2, 2.22], [10.77, 3.05, 3.77], [5.76, 5.63, 4.01], [8.47, 5.41, 0.29], [3.16, 8.09, 10.59], [6.14, 8.27, 2.25]], "Ti": [[11.59, 1.02, 9.19], [7.45, 2.57, 4.57], [9.42, 8.98, 0.36]]}}, "density": {"method": "The volume that VASP's r²SCAN+rVV10 gave after the learned potential's quench.", "known_error": "It was 4% from the measured density (root mean square) in 45 oxide glasses and dense films.", "g_per_cm3": 6.45}, "thermal_conductivity": {"method": "Calculated by the harmonic theory of Allen and Feldman, in r²SCAN+rVV10 without spin, by our plane-wave PAW DFT code. That relaxed the cell's atoms again at its volume, to 0.003 eV/Å, and found its force constants by perturbation theory, at 500 eV and Γ. They were interpolated to 4×4×4 wavevectors, with the long-ranged forces of the Born charges. A mode's diffusivity sums its couplings to the others by the heat flux, and we gave that sum's delta function a Gaussian's standard deviation of 0.84 meV, which is four spacings of the lower half of the modes. The modes have Bose–Einstein statistics, and the structure is frozen at every temperature. Anharmonicity, the long free paths of sound waves, any electrons' heat and a film's interfaces are left out.", "known_error": "It usually reads low, and it failed its check on films. For about 55 bulk oxide glasses at room temperature, it gave a median 0.8 of the measured value, and 0.65 to 1.1 for eight in ten. About a quarter of those were measured as diffusivities, which we multiplied by our own heat capacities. For 19 oxide and nitride films the median was 0.8 too, but that range was 0.5 to 1.6, and it predicted the changes between one laboratory's films no better than assuming none. In–Zn and In–Ga–Zn oxides read 0.45 to 0.75, and no oxide of Hf or Zr could be checked. Other temperatures are nearly unchecked, and the cold values can be much lower still, as Si₃N₄'s was at 100 K.", "at_300_k_w_per_m_k": 0.478, "along_x_y_and_z_at_300_k_w_per_m_k": [0.445, 0.48, 0.509], "by_temperature_w_per_m_k": {"100 K": 0.286, "150 K": 0.361, "200 K": 0.413, "250 K": 0.451, "300 K": 0.478, "400 K": 0.513, "500 K": 0.532, "600 K": 0.544}}, "dielectric_response": {"method": "Perturbation theory in r²SCAN+rVV10 by our DFT code, on a shifted 2×2×2 mesh, with the ions' part from the harmonic modes at Γ. One soft mode can dominate that part in a cell.", "known_error": "These weren't themselves checked against measurements. In 356 oxide cells both constants were a median 2% above those of a method in VASP, whose static constant erred by about 25% against measured oxides. That one was 1.6 to 1.8 times too high for five of nine films with much La or Zr, and only 0.4 to 0.6 of the four highest measured constants, those of Nb₂O₅, SrTa₂O₆, LaLuO₃ and a bismuth borate.", "electronic_dielectric_constant": 4.9, "static_dielectric_constant": 26.7, "mean_born_charges_e": {"Bi": 4.43, "O": -2.34, "Te": 4.09, "Ti": 5.04}}, "run_times": ["r²SCAN+rVV10 relaxation, perturbation theory with a field and Allen–Feldman sums in our DFT code (102 atoms): 881 s on 16 vCPUs (AMD EPYC)."]}